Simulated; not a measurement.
{"formula": "Zn3P2", "space_group": "P4_2/nmc", "property": "refractive index and optical absorption", "method": {"name": "r²SCAN by independent particles, moved to HSE06's gap, without excitons, local fields, phonons or spin–orbit coupling", "program": "our DFT code", "known_error": "In our tests on 54 crystals with direct gaps over 1.2 eV, it missed the refractive index measured below the gap by 3% on average, while Abbe numbers were about a quarter too high, and absorption near the edge was often only half the measured."}, "notes": ["The onsets share the error of HSE06's gap. In our tests on 150 semiconductors to which it gave 1 to 4 eV, HSE06 missed the measured gap by 0.3 eV on average, and was up to about 1 eV too narrow in ionic ones."], "caution": "Some of these results are doubtful; see the notes after them.", "values": {"refractive_index_at_long_wavelengths": 3.25, "electronic_permittivity": 10.6, "refractive_index_at_589_nm": 3.83, "refractive_index_at_589_nm_by_polarisation": {"across c": 3.83, "along c": 3.85}, "birefringence_at_long_wavelengths": 0.022, "birefringence_at_589_nm": 0.025, "abbe_number": null, "onset_of_direct_absorption_at_1_per_μm_eV": 2.07, "onset_above_band_gap_eV": 0.87, "onset_of_direct_absorption_at_10_per_μm_eV": 2.57, "direct_absorption_at_589_nm_per_μm": 1.2, "efficiency_of_an_ideal_solar_cell_0.5_μm_thick_by_direct_absorption_percent": 12.3}, "measured": ["Measured: refractive index 3.3 (near-infrared optical measurement)."], "structure": {"origin_choice": 2, "cell": {"a": 8.03, "c": 11.336}, "sites": [["Zn", "8g", 0.25, 0.0332, 0.1352], ["Zn", "8g", 0.25, 0.5028, 0.3973], ["Zn", "8g", 0.25, 0.5335, 0.8568], ["P", "4c", 0.75, 0.25, 0.003], ["P", "4d", 0.25, 0.25, 0.4958], ["P", "8f", 0.0038, 0.9962, 0.25]], "relaxed_in": "r²SCAN", "starting_structure": "a measured one from the Crystallography Open Database"}, "ground_state": {"method": "r²SCAN", "program": "our DFT code", "energy_above_hull_meV_per_atom": 0, "magnetic_order": "none"}, "notes_on_the_results": {"notes": ["Every transition is moved up by 0.52 eV, which makes the least direct gap 1.20 eV, as in HSE06. That is also its band gap.", "The transition across r²SCAN's least direct gap, at Γ, is forbidden or nearly so: its Kane energy 2|p|²/m is under 0.01 eV. The first transition at that point whose mean Kane energy is 1 eV or more lies 0.84 eV higher.", "Direct absorption that is under 1 per μm, but can still matter in a thick piece, begins at the least direct gap of 1.20 eV.", "Up to 8 eV, the mean ε₂, smoothed, has a peak of 23 at 4.3 eV.", "Light of 589 nm lies above the direct gap, so the index there is the real part of a complex one, which we haven't tested and which can change fast with the wavelength. The mean index rises by 0.5982 from 656 to 486 nm, for an Abbe number of 4.7, which doesn't count, since the crystal absorbs at or near those wavelengths.", "Sunlight (AM1.5G) offers 39.9 mA/cm² above the band gap of 1.20 eV, of which a film 500 nm thick on a mirror, with no reflection at its front, absorbs 15.2. With only the radiative loss of a perfect absorber with that gap, a film's efficiency would be 12.3%.", "The remaining notes are on the crystal's structure and ground state.", "Only estimates put some other structures of this formula higher, so one may still be lower. They rest partly on a stored DFT result in ABINIT's r²SCAN, shifted by a fit to the scale of our DFT code's r²SCAN, and partly on a structure that a learned potential relaxed, and DFT didn't.", "At its size, the gap in r²SCAN is typically 20 to 40% too narrow, by our tests, and can be under half the real one."]}, "run_times": {"this_property": ["Our DFT code, HSE06 single point with band energies (40 atoms, 3×3×3 k-mesh, bands at 3 k-points): 89 s on 32 vCPUs (AMD EPYC).", "Our DFT code, r²SCAN single point with independent-particle optics, 2 runs (40 atoms, 75 k-points): 31 s (1 k-point for the optics, 54 empty bands) and 14 min (144 empty bands) on 16 vCPUs (AMD EPYC).", "Together these used 4.7 vCPU-hours."]}}